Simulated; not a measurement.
{"formula": "C6H4Ag2N8", "space_group": "Pna2_1", "property": "point defect", "of": {"defect": "O on N's site", "site": ["N", "4a", 0.1491, 0.2803, 0.4725]}, "method": {"name": "r²SCAN+rVV10 supercell at one k-point, searched from several starting structures in PBEsol, relaxed in VASP, given its energies by single points in our DFT code, corrected for its size, and set against HSE06's band edges", "program": "VASP 6.6.1 for the supercells' structures, with our DFT code for their energies, our DFT code for the band edges and the permittivity, and pydefect 0.10.1 for the correction", "known_error": "Twenty donors' levels were 0.15 eV from measured ones on average, but the seven deeper than 0.1 eV were 0.4 off and the worst 1.4; formation energies were 0.5 eV off for Schottky and Frenkel pairs, nearly all in halides, and a like calculation of neutral oxygen vacancies was 0.8 eV off. All those tests but the oxygen vacancies' had VASP's energies for the supercells, and not our DFT code's. The cells weren't relaxed again in our DFT code, which would usually change the energies only slightly. A capture's relaxation and emission peak are more sensitive to that."}, "notes": ["The remaining notes are on the crystal's structure and ground state.", "r²SCAN makes azides too stable beside N₂. So an azide can seem stable though the real one would release energy by giving off N₂.", "The gap in r²SCAN+rVV10 is typically 20 to 30% too narrow, by our tests."], "caution": "Some of these results are doubtful; see the notes after them.", "structure": {"cell": {"a": 12.65, "b": 3.493, "c": 19.871}, "sites": [["Ag", "4a", 0.1447, 0.1579, 0], ["Ag", "4a", 0.15, 0.7929, 0.3896], ["C", "4a", 0.1386, 0.6438, 0.6753], ["C", "4a", 0.1427, 0.3927, 0.7907], ["C", "4a", 0.1543, 0.9729, 0.1542], ["C", "4a", 0.1883, 0.7113, 0.6145], ["C", "4a", 0.1969, 0.9052, 0.2173], ["C", "4a", 0.1964, 0.4846, 0.7281], ["N", "4a", 0.0079, 0.6694, 0.0359], ["N", "4a", 0.0194, 0.2742, 0.8595], ["N", "4a", 0.0374, 0.3787, 0.7966], ["N", "4a", 0.0693, 0.305, 0.5036], ["N", "4a", 0.1101, 0.2265, 0.8917], ["N", "4a", 0.1491, 0.2803, 0.4725], ["N", "4a", 0.1889, 0.2986, 0.8491], ["N", "4a", 0.2103, 0.1219, 0.1032], ["H", "4a", 0.0558, 0.7122, 0.6817], ["H", "4a", 0.0734, 0.8957, 0.1426], ["H", "4a", 0.1461, 0.8384, 0.573], ["H", "4a", 0.1472, 0.7795, 0.2559]], "relaxed_in": "r²SCAN+rVV10", "starting_structure": "a measured one from the Crystallography Open Database"}, "values": {"host_band_gap_eV": 2.84, "stable_charges": [1, 0, -1], "transition_levels": [{"charges": "+1/0", "above_valence_band_eV": 0.91, "below_conduction_band_eV": 1.93}, {"charges": "0/-1", "above_valence_band_eV": 1.83, "below_conduction_band_eV": 1.01}], "formation_energy_with_fermi_level_at_valence_band_top_eV": {"+1": 0.02, "0": 0.93, "-1": 2.76}, "formation_energy_with_fermi_level_in_mid_gap_eV": 0.93, "growth_for_these_energies": {"chemical_potentials_from_elements_at_0_K_eV": {"O": -2.29, "N": 0.0}, "in_equilibrium_with": ["the phases into which the crystal would decompose, in its place", "elemental C", "solid C₃H₆N₆", "solid NH₄CH₂O₂N from the Materials Project"]}, "unpaired_electrons": {"+1": 0, "0": 1, "-1": 0}, "capture_of_a_carrier": {"charge_before": -1, "captures": "hole", "zero_phonon_line_eV": 1.83, "relaxation_energy_eV": 0.53, "mean_phonon_energy_meV": 42, "huang_rhys_factor": null, "classical_barrier_to_nonradiative_capture_eV": null, "emission_peak_if_radiative_eV": 1.3, "emission_width_at_300_K_eV": 0.43}}, "ground_state": {"method": "r²SCAN+rVV10", "program": "our DFT code", "energy_above_hull_meV_per_atom": 359, "magnetic_order": "none"}, "notes_on_the_results": {"notes": ["Charges from +1 to −1 were calculated, in a supercell of 240 atoms whose images lie 10.5 Å apart. There, at one mean-value k-point, away from Γ, VASP relaxed twelve defect structures with PBEsol, and then, with r²SCAN+rVV10, the best at each charge that the defect held. A relaxation stops, often at its first step in the second functional, once it is predicted to gain under 4 meV more in the first or 8 meV in the second, and that gain is counted. One that runs out of steps may have up to 50 meV left. The size correction (after Kumagai and Oba) uses a static permittivity taken as 4.9 to 6.0 by axis. In our DFT code's perturbation theory with r²SCAN a polar vibration is too near zero in frequency to fix the permittivity, and that vibration is taken as real and very soft. Of three sites it is on the one that is lowest at a charge of +1, by 1.03 and 1.75 eV in PBEsol. Its other charges were started only there, and on another site its levels may differ. Of the eight sites that N has, only three were calculated.", "Aligned by the mean electrostatic potential, HSE06's valence-band top lies 0.52 eV below r²SCAN+rVV10's, and its conduction-band bottom 0.43 eV above r²SCAN+rVV10's, whose gap is 1.89 eV with the supercell's settings. Unless it is said below, a deep level stays put while those edges move, so its depth changes by that edge's shift.", "The formation energies and levels are from single points in our DFT code with r²SCAN+rVV10, at the same k-point, on the structures that VASP relaxed: the perfect cell's and the defect's at charges of +1, 0 and −1. The elements' energies are our DFT code's too, as the chemical potentials are. The structures, the spins, the orbitals that decide which states count and the relaxation that follows a capture are VASP's. So are r²SCAN's own gap and band edges above, and the energy by which the perfect crystal traps a carrier, which therefore compares only roughly with the energies here.", "At a charge of +1, it has 1 N at 1.20 Å, where N had 1 N at 1.19 Å. At a charge of 0, with one unpaired electron and 67% of the atoms' spin on one O and one Ag, it has 4 Ag at 2.13 to 2.40 Å and 1 H at 2.38 Å, where N had 1 N at 1.19 Å, 1 Ag at 2.43 Å and 1 H at 2.52 Å (of which 1 N is now 3.08 Å away), and lies 1.1 Å off the site, and one N atom has moved 1.0 Å away from the defect's site. At a charge of −1, it has 4 Ag at 2.07 to 2.37 Å and 1 H at 2.30 Å, where N had 1 N at 1.19 Å and 1 Ag at 2.43 Å (of which 1 N is now 2.72 Å away), and lies 0.8 Å off the site, and one N atom has moved 1.0 Å away from the defect's site.", "By these energies the crystal can't form from H₂ and N₂ at 1000 K and 1 bar (−0.71 eV for H and −1.03 eV for N), so, of the growths that its competing phases allow, the one that needs the least of those gases is taken, whether or not it is the best. These energies put the crystal 350 meV per atom above its competing phases of other formulas, so it is taken as level with them, which narrows the chemical potentials' range or fixes them.", "At a charge of −1 the defect can capture a hole from the valence-band top, which frees 1.83 eV. The atoms then move, by 7.5 amu^½ Å in mass-weighted distance, and give 0.53 eV to phonons, so the emission peaks at 1.30 eV. Of that relaxation, 0.15 eV is the correction for the cell's size, mostly for the ions' polarisation beyond it. The motion and its forces are only those within the cell. By the forces that set off that motion, the phonons' mean energy is 42 meV. That makes the band 0.35 eV wide at half its height in the cold, and 0.43 eV at 300 K. The classical barrier to capture and the Huang–Rhys factor are too sensitive to the small forces that were left on the initial structure to be given. Any error in HSE06's gap passes into these energies. Stiff modes rule the phonons' mean energy, and far softer ones the atoms' motion, so a Huang–Rhys factor made from that energy couldn't be trusted. The hole is taken from its band's edge, though by this method it first traps itself in this crystal, by 0.60 eV, which would lower the zero-phonon line by as much. In our tests in GaN, this method's emission peaks were 0.15 to 0.9 eV too low.", "With the Fermi level less than 0.08 eV below the conduction-band bottom its energy is below zero, so it would form until it had pushed the Fermi level back. No growth is in equilibrium with so unstable a crystal. Its own atoms' chemical potentials are on average 0.35 eV higher than those that are used, and one element's may be many times that, which would shift the formation energies, but not the levels.", "Only the nearest neighbours are listed, so longer bonds may be left out. HSE06 often makes so wide a gap too narrow, by a few tenths of an eV or, in the widest, by over 2 eV, so levels may lie further from one edge or both than is given, and one just inside the true gap may be missed. The edges' error also passes into the formation energies of charged states, and of those with a shallow or localised carrier.", "The remaining notes are on the crystal's structure and ground state.", "Its volume ends 5% smaller than in the measured structure from which it began."]}, "run_times": {"this_property": ["Our DFT code, r²SCAN single point, 2 runs (80 atoms): 19 s (12 k-points) and 85 s (54 k-points) on 16 vCPUs (Intel Xeon).", "Our DFT code, r²SCAN single point with band energies, 3 runs (80 atoms): from 30 s (12 k-points, bands at 8 k-points) to 48 s (24 k-points, bands at 4 k-points) on 16 vCPUs (Intel Xeon), summing to 2.0 min.", "Our DFT code, HSE06 single point with band energies (80 atoms, 10 k-points, bands at 2 k-points): 6.5 min on 32 vCPUs (Intel Xeon).", "Our DFT code, r²SCAN DFPT Γ-point phonons, permittivity and Born charges with their ground state (80 atoms, 20 k-points, further k-points of its own for the field's response): 26 min on 16 vCPUs (Intel Xeon).", "pydefect, finite-size charge corrections, 12 runs: 3 to 6 s each on 4 vCPUs (AMD EPYC), summing to 50 s.", "Our DFT code, r²SCAN+rVV10 single point, 3 runs (240 atoms, 1 k-point): from 2.3 min (charged cell) to 2.9 min on 4 vCPUs (Intel Xeon), summing to 7.7 min.", "Our DFT code, r²SCAN+rVV10 single point (240 atoms, 1 k-point, spin-polarised): 2.6 min on 16 vCPUs (Intel Xeon).", "Our DFT code, r²SCAN+rVV10 single point with band energies (80 atoms, 24 k-points, bands at 4 k-points): 1.7 min on 4 vCPUs (Intel Xeon).", "Its runs, timed or not, include those on the perfect crystal, and any on an element, but not those behind its hull of competing phases."]}}